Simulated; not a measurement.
{"formula": "Cs2SrH2F2", "space_group": "I4/mmm", "property": "spin–orbit splittings at the band edges", "method": {"name": "r²SCAN with spin–orbit coupling", "program": "dft", "known_error": "In our tests on 11 semiconductors with no atom heavier than tellurium, r²SCAN's split-off energies were typically 5% under the measured ones (in Carrier and Wei, arXiv:cond-mat/0403409), while its gaps are usually too narrow, and its spin splittings have had only one test against measurement (Sakano et al., arXiv:1205.3005)."}, "notes": ["The bands, and so the gap, were made self-consistent with spin–orbit coupling, with no atom moved.", "The crystal has an inversion, which with time reversal keeps every level twofold, so no band's spins are split.", "Coordinates of k are in the reciprocal axes of the conventional cell.", "The remaining notes are on the crystal's structure and ground state.", "The gap in r²SCAN+rVV10 is typically 20 to 30% too narrow, by our tests."], "values": {"r²SCAN_gap_without_the_coupling_eV": 4.02, "r²SCAN_gap_with_the_coupling_eV": 4.02, "valence_top_at": "zone-boundary point k = (0.5, 0.5, 0)", "conduction_bottom_at": "zone-boundary point k = (0, 0, 1)", "valence_spin_splitting_meV": 0, "valence_spin_splitting_coefficient_α_eV_Å": 0, "conduction_spin_splitting_meV": 0, "conduction_spin_splitting_coefficient_α_eV_Å": 0}, "structure": {"cell": {"a": 4.691, "c": 15.056}, "sites": [["Cs", "4e", 0, 0, 0.3479], ["Sr", "2a", 0, 0, 0], ["H", "4c", 0, 0.5, 0], ["F", "4e", 0, 0, 0.1583]], "relaxed_in": "r²SCAN+rVV10", "starting_structure": "a calculated one from the Alexandria database"}, "ground_state": {"method": "r²SCAN+rVV10", "program": "dft", "energy_above_hull_meV_per_atom": 66, "magnetic_order": "none"}, "notes_on_the_results": {"notes": ["Without the coupling, neither edge is a threefold level that lies clear of the other bands, so no split-off energy is given."]}, "run_times": {"this_property": ["r²SCAN single point, 2 runs (7 atoms): 7 s (75 k-points) and 8 s (243 k-points) on 4 vCPUs (Intel Xeon).", "r²SCAN single point with band energies, 2 runs (7 atoms, 75 k-points): 7 s (bands at 15 k-points) and 12 s (bands at 56 k-points) on 4 vCPUs (Intel Xeon).", "r²SCAN+SOC single point with band energies (7 atoms, 75 k-points, with a search for the band edges over many further k-points): 12 s on 16 vCPUs (Intel Xeon).", "Together these used 5.5 vCPU-minutes."]}}